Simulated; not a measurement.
{"material": "amorphous Hf₇₀Zr₂₀Al₁₀ oxide", "family": "amorphous high-κ oxides", "design": {"base": "Hf", "second": "Zr", "second_percent": 20, "third": "Al", "third_percent": 10, "fourth": null, "fourth_percent": 0, "nitrogen": 0}, "nominal_atomic_percent": {"Al": 3.39, "Hf": 23.73, "O": 66.1, "Zr": 6.78}, "method": "One cell of this glass, which learned potentials quenched from the melt and DFT then relaxed. One cell's values scatter about the glass's. Springs kept the hot anions from pairing. So fast a quench leaves more disorder than a real glass has, and the composition may really crystallise or unmix. VASP then calculated the cells in r²SCAN+rVV10 at one k-point, without spin. A cell counts as relaxed if no force is over 0.15 eV/Å. A learned potential proposes how the ions follow a strain or a field, and directions in which it slides are pinned. That can leave one cell's modulus a fifth too high. The moduli are Voigt's averages, an upper bound. Neighbours are counted within 1.32 times the cation's usual distance to its three nearest anions, and their means are over the cations. The mean bond length averages each kind of bond's median. The formation energy is from the elements' crystals and molecules, whose runs had their own cutoff and k-meshes, with no correction. The electrons' responses are plain r²SCAN's. The spectrum is of independent electrons on a finer mesh, with the empty bands raised by HSE06's shift. Tauc's line is fitted where α is 30,000 to 200,000 per cm, and no gap is given where it ends well below the cells' lowest transitions. The index is at 633 nm, from ε∞ in a finite field, with that spectrum's dispersion.", "check_against_measurements": {"summary": "Against measurements on dense films and bulk glasses of oxides and oxynitrides, this method's mean error, and its root-mean-square error in a change, were: density 1% low and 5% (45 cases); Young's modulus 18% low and 21% (29 cases); index 1% high and 3% (34 cases); dielectric constant κ 3% low and 37% (76 cases); Tauc gap 13% low and 23% (31 cases, and 1 with no value). Over amorphous materials of all sorts, they were 1% high and 2% for 50 bond lengths, and 1% high and 13% for 53 coordination numbers. No formation energy or thermal conductivity was compared.", "properties": {"density": {"bar": "met", "least_change_taken_as_resolved": "12%"}, "Young's modulus": {"bar": "missed, with an error in a change of 21% (23% among films), against a bar of 11% and 64% for predicting no change", "least_change_taken_as_resolved": "26%"}, "refractive index": {"bar": "missed, with an error in a change of 4.1% among films, against a bar of 3.5% and 19% for predicting no change", "least_change_taken_as_resolved": "7%"}, "dielectric constant κ": {"bar": "missed, with an error in a change of 37% (45% among films), against a bar of 15% and 90% for predicting no change", "least_change_taken_as_resolved": "57%"}, "Tauc gap": {"bar": "missed, with an error in a change of 23%, against a bar of 9% and 39% for predicting no change", "least_change_taken_as_resolved": "26%"}, "mean bond length": {"bar": "missed, with an error in a change of 2.7% among films, against a bar of 2% and 22% for predicting no change", "least_change_taken_as_resolved": "4%"}, "mean coordination number": {"bar": "missed, with an error in a change of 13% (15% among films), against a bar of 10% and 69% for predicting no change", "least_change_taken_as_resolved": "17%"}}}, "atoms_in_the_cell": {"Al": 4, "Hf": 24, "O": 66, "Zr": 6}, "density_g_per_cm3": 8.181, "youngs_modulus_gpa": 146.874, "mean_coordination": 6.235, "mean_bond_length_angstrom": 2.092, "formation_energy_ev_per_atom": -3.661, "static_dielectric_constant": 20.063, "refractive_index": 2.072, "tauc_gap_ev": 5.311, "bulk_modulus_gpa": 122.453, "shear_modulus_gpa": 56.486, "electronic_dielectric_constant": 4.171, "hse06_gap_between_levels_at_gamma_ev": 5.099, "failures": [], "structure_from_the_learned_potential": {"cubic_cell_side_angstrom": 10.696, "positions_angstrom": {"Al": [[9.884, 10.533, 6.523], [3.23, 6.295, 3.244], [4.814, 4.53, 8.804], [3.155, 3.348, 3.691]], "Hf": [[2.767, 0.065, 7.085], [0.023, 5.307, 3.855], [6.547, 10.41, 4.217], [1.591, 8.024, 5.652], [9.999, 0.382, 2.35], [5.536, 2.627, 6.347], [1.445, 2.897, 9.051], [8.882, 7.99, 4.266], [8.142, 3.666, 9.204], [8.511, 2.428, 4.568], [1.143, 8.294, 1.828], [7.442, 9.1, 7.292], [0.875, 5.255, 0.55], [9.48, 8.13, 10.32], [0.711, 2.422, 5.699], [5.994, 7.734, 1.913], [6.417, 7.006, 9.574], [7.032, 5.614, 6.63], [3.341, 7.752, 9.81], [2.111, 10.537, 10.593], [3.991, 2.645, 0.861], [5.632, 1.222, 9.252], [8.516, 5.4, 1.466], [5.98, 4.446, 3.583]], "O": [[0.516, 9.198, 0.036], [8.177, 7.244, 6.084], [7.851, 3.568, 2.977], [0.964, 3.844, 7.122], [7.93, 0.85, 3.079], [7.6, 3.915, 0.459], [1.962, 8.813, 3.697], [1.337, 0.002, 1.982], [6.461, 5.818, 2.182], [4.796, 10.543, 3.418], [0.754, 9.704, 6.402], [10.554, 7.516, 8.734], [9.937, 2.805, 9.028], [8.835, 6.125, 3.427], [3.33, 9.259, 5.807], [3.204, 3.805, 8.245], [1.135, 4.964, 9.268], [2.158, 3.601, 0.385], [2.959, 9.03, 0.897], [0.039, 7.277, 4.571], [8.711, 4.79, 7.463], [0.956, 6.243, 6.532], [1.812, 4.006, 4.64], [5.839, 6.212, 4.947], [3.088, 6.496, 5.015], [9.928, 3.86, 4.978], [3.19, 7.091, 7.447], [5.109, 3.325, 10.043], [4.412, 1.22, 7.334], [1.406, 1.441, 7.516], [3.873, 4.733, 2.82], [9.985, 9.114, 2.851], [9.468, 5.284, 10.174], [6.283, 10.223, 8.467], [10.272, 6.99, 1.157], [9.641, 1.551, 6.212], [10.352, 4.488, 2.047], [4.344, 7.546, 2.858], [5.551, 2.977, 2.211], [6.013, 9.222, 5.745], [6.8, 1.382, 5.358], [6.68, 5.178, 8.812], [7.675, 7.145, 0.538], [8.012, 7.933, 8.838], [7.192, 8.711, 3.194], [5.564, 1.058, 0.609], [8.62, 9.751, 5.502], [7.072, 3.91, 5.391], [9.341, 1.702, 1.043], [2.045, 6.854, 0.241], [4.51, 3.28, 4.773], [5.222, 8.18, 0.035], [2.799, 9.589, 8.842], [1.579, 6.22, 2.63], [8.793, 9.94, 0.256], [5.017, 4.729, 6.979], [2.323, 1.106, 5.159], [3.379, 1.349, 10.025], [0.722, 1.165, 10.078], [3.007, 1.971, 2.625], [4.461, 6.095, 9.58], [9.116, 10.269, 8.074], [10.414, 1.577, 3.848], [7.595, 1.687, 9.924], [5.965, 7.396, 7.536], [6.623, 2.684, 7.996]], "Zr": [[10.407, 5.706, 8.084], [7.238, 2.087, 1.35], [4.694, 7.627, 5.953], [9.439, 0.764, 9.801], [2.647, 5.085, 6.718], [2.825, 0.02, 3.531]]}}, "structure_relaxed_by_dft": {"cubic_cell_side_angstrom": 10.676, "positions_angstrom": {"Al": [[9.865, 10.51, 6.515], [3.225, 6.284, 3.24], [4.809, 4.521, 8.783], [3.149, 3.333, 3.682]], "Hf": [[2.751, 0.063, 7.071], [0.021, 5.301, 3.862], [6.543, 10.39, 4.203], [1.59, 8.008, 5.651], [9.968, 0.371, 2.32], [5.526, 2.617, 6.334], [1.453, 2.886, 9.038], [8.869, 7.975, 4.254], [8.11, 3.662, 9.188], [8.5, 2.419, 4.555], [1.129, 8.268, 1.833], [7.434, 9.075, 7.276], [0.867, 5.243, 0.546], [9.473, 8.117, 10.29], [0.706, 2.415, 5.685], [5.982, 7.734, 1.903], [6.398, 6.994, 9.559], [7.023, 5.601, 6.617], [3.318, 7.735, 9.784], [2.108, 10.515, 10.588], [3.993, 2.651, 0.863], [5.601, 1.219, 9.233], [8.499, 5.398, 1.471], [5.975, 4.443, 3.58]], "O": [[0.537, 9.154, 0.023], [8.164, 7.236, 6.085], [7.838, 3.568, 2.97], [0.962, 3.839, 7.114], [7.922, 0.847, 3.064], [7.577, 3.923, 0.459], [1.949, 8.794, 3.698], [1.326, 10.674, 1.974], [6.445, 5.815, 2.173], [4.79, 10.515, 3.41], [0.758, 9.7, 6.389], [10.546, 7.505, 8.704], [9.923, 2.816, 9.024], [8.811, 6.112, 3.432], [3.326, 9.245, 5.797], [3.209, 3.783, 8.228], [1.15, 4.959, 9.249], [2.148, 3.586, 0.389], [2.954, 9.008, 0.91], [0.038, 7.264, 4.572], [8.69, 4.764, 7.442], [0.949, 6.22, 6.509], [1.809, 3.989, 4.631], [5.833, 6.198, 4.931], [3.075, 6.486, 5.006], [9.909, 3.85, 4.976], [3.175, 7.087, 7.435], [5.115, 3.321, 10.021], [4.398, 1.219, 7.324], [1.398, 1.445, 7.498], [3.861, 4.72, 2.806], [9.973, 9.08, 2.841], [9.443, 5.292, 10.141], [6.267, 10.198, 8.451], [10.241, 6.969, 1.15], [9.618, 1.544, 6.207], [10.326, 4.488, 2.052], [4.344, 7.534, 2.872], [5.544, 2.972, 2.209], [6.006, 9.206, 5.729], [6.795, 1.375, 5.346], [6.665, 5.171, 8.789], [7.652, 7.15, 0.541], [7.999, 7.92, 8.83], [7.187, 8.695, 3.189], [5.541, 1.054, 0.612], [8.607, 9.732, 5.488], [7.057, 3.901, 5.38], [9.334, 1.731, 1.033], [2.038, 6.834, 0.255], [4.504, 3.271, 4.757], [5.196, 8.162, 0.029], [2.789, 9.581, 8.822], [1.572, 6.21, 2.635], [8.831, 9.95, 0.309], [5.012, 4.72, 6.959], [2.321, 1.107, 5.145], [3.37, 1.352, 10.004], [0.72, 1.147, 10.043], [3.007, 1.958, 2.612], [4.446, 6.078, 9.563], [9.1, 10.238, 8.068], [10.389, 1.567, 3.838], [7.568, 1.691, 9.905], [5.955, 7.385, 7.524], [6.613, 2.679, 7.977]], "Zr": [[10.384, 5.68, 8.069], [7.233, 2.096, 1.348], [4.69, 7.616, 5.932], [9.419, 0.788, 9.775], [2.639, 5.073, 6.706], [2.815, 0.012, 3.519]]}}, "run_times": ["melt and quench on the learned potential PET-MAD-S 1.6 (with VASP's single points, to correct its pressure), 6 runs (98 to 103 atoms): 7,082 to 10,387 s each on 4 vCPUs (AMD EPYC).", "r²SCAN+rVV10 relaxation in VASP, 6 runs (98 to 103 atoms): 401 to 672 s each on 16 vCPUs (AMD EPYC).", "r²SCAN response to a field in VASP, 4 runs (98 to 103 atoms): 1,231 to 1,819 s each on 16 vCPUs (AMD EPYC, Intel Xeon).", "r²SCAN+rVV10 force constants in VASP, 4 runs (98 to 103 atoms): 486 to 955 s each on 16 vCPUs (AMD EPYC, Intel Xeon).", "r²SCAN+rVV10 elastic constants in VASP, 6 runs (98 to 103 atoms): 805 to 2,010 s each on 16 vCPUs (AMD EPYC, Intel Xeon).", "HSE06 levels in VASP, 4 runs (98 to 103 atoms): 216 to 329 s each on 16 vCPUs (AMD EPYC).", "r²SCAN optical spectrum in VASP, 4 runs (98 to 103 atoms): 555 to 1,000 s each on 16 vCPUs (AMD EPYC)."]}